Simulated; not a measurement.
{"film": "Rh", "face": "Rh(100)", "precursor": "Rh(C2H4)2(acac)", "co_reactants": ["NH3"], "abbreviations": {"Hacac": "acetylacetone (enol), C5H8O2", "acac": "acetylacetonate, C5H7O2"}, "about": "A calculated cycle of thermal atomic layer deposition (ALD), in growth on one face of the film itself, so it says nothing of nucleation on another material. Its values are calculated, and use a measurement only where they say so. The precursor and the process may never have been tried, and volatility wasn't calculated. * marks an adsorbed species, (g) a gas and (s) a solid. Formulas show which atoms are joined, and no multiple bonds.", "caveat": "In rev-vdW-DF2's tests of this slab with Cl, CO and an adatom, a finer k-mesh than the energies' moved an energy of adsorption by up to 0.01 eV (0.6%), a wider cell (where the site was the same) by 0.007 eV (0.4%), and more held layers by 0.02 eV (1.1%), where the percentages are of those energies' mean size.", "series": ["Thermal ALD on Rh(100) with NH3, in which the metal's precursor changes", "Thermal ALD on Rh(100) from Rh(C2H4)2(acac), in which the co-reactant changes", "Thermal ALD from Rh(C2H4)2(acac) and NH3, in which the film or its face changes"], "conditions": "Rh(C2H4)2(acac) at 10 Pa for 2 s, then NH3 at 100 Pa for 10 s, each followed by 5 s in vacuum.", "method": {"slab": "The slab was cut from the crystal at rev-vdW-DF2's lattice (a = 3.811 Å), and is 7.6 Å thick, with its lowest 60% of atoms held. In rev-vdW-DF2 its surface energy is 14% above that of the lowest face that was tried, (111).", "dft": "Plane-wave PAW DFT in our DFT code. Each adsorbed fragment and each step was calculated alone on a slab about 11 to 14 Å wide. Learned potentials proposed poses and paths, and rev-vdW-DF2 gave the structures and the adsorbates' harmonic vibrations. r²SCAN+rVV10, optB88-vdW and RPBE are single points on those. optB88-vdW is close kin to rev-vdW-DF2, so their agreement shows little. RPBE has no dispersion, and can leave a molecule unbound on those structures, which acts as a false barrier to its landing, so its kinetics means little for bulky precursors.", "network": "The steps were listed by rule: the loss of each ligand, the scissions of small fragments, chosen transfers of H and of ligands, and the ways to volatile products. A step outside that list may be faster. A metal complex or silane that any of our cycles doses is taken only in the pose in which it lands, even where a step makes it on the face. Some have a form that is lower by 0.2 to about 2 eV, so such a step can be far too slow. A larger ligand breaks down only by the one or two routes that a rough search with the learned potential PET-MAD found easiest, and takes H in one order. That choice matters: for one Ru precursor, adding other cycles' carbon fragments cut the growth 7 to 600 times, and the precursor's own deposition thousands of times.", "rates": "Harmonic transition-state theory, on the adsorbates' own modes less a saddle's lowest, with those under 50 cm⁻¹ raised to that, and ideal gases with their full entropy. There's no tunnelling, and equivalent paths count once. Diffusion and a molecule's landing in its adsorbed state are assumed to have no barrier. An atom joins or leaves a solid, with no barrier, as a bare adatom. On a flat face a lone one usually lies well above the solid, so the last ligand may leave more easily at a real step or island. A metal atom can also do so with one of the face's O, as at a kink, and in a further run with one halogen. Either can give etching, which may or may not be real. Where DFT's layers of a compound film's own elements, or of Al or Zn, gather into islands, atoms also pass straight between those and the solids, which can speed etching as well as growth, though a step's values are a lone adatom's. Other atoms first have to leave theirs.", "simulation": "Our own mean-field rate equations, with 15 sites a nm² and nothing fitted to measurements, ran from the clean face for up to 100 cycles. Residues can go on building up for thousands, so even a growth that isn't marked as still changing may later fall, or stop. By-products never return, one with a metal, Si or B but no C or H leaves no faster than its vapour pressure in that functional allows (where it isn't also a reactant, and the calculated solids and 100 Pa of O2 can make it up; RPBE's is often many powers of ten above the others', and can give false etching), and the face keeps its structure. In a cycle, residues stay on top and block the face, and a solid that their chemical potentials favour is only noted. The precursor was also run by itself, on the steps that all its cycles on this face share, and once more with its metal's carbides, nitrides, oxides and phosphides free to grow and one atomic layer of the film within reach. Any carbon of its own can also become graphite, with no barrier, in a third such run, and in no other. In those three its own O, and its N except on a nitride, are crowded as its other fragments are. No other solid has a surface of its own, so the model can miss the growth of an oxide that ends a real window. The cycles ended sooner only where they repeated exactly, or were very slow to integrate. Any others are marked as still changing if their deposit varied by over 5% plus 0.005 atoms a nm² in the last 30, unless they swing. A swing's mean can depend on the time steps. Bare foreign adatoms that are under 1e-20 a site name no solid, unless the face also holds islands of them, or bare carbon chains.", "crowding": "A fragment's binding weakens as in DFT's layers of it, or of one with the same two or more atoms other than H, and steeply beyond the densest, which a small cell can make too sharp for a large ligand. Any other, and NH3, is raised by the layer's spreading pressure times its van der Waals footprint, and if it's volatile by at most its binding. Any attraction in DFT's layers is left out, unless single atoms gather into islands. A gas with a calculated vapour pressure counts as volatile above 1e-4 Pa, a sharp switch that can itself start or stop the growth. Only this cycle's own layers lend their curves, so another cycle on this face may crowd the same fragment differently. A molecule that may lie on top of the layer takes almost no room, so one that evaporates slowly can pile up past a layer. A metal complex's saddle is raised as its reactants are, and any other by the mean of its two sides. There are no hydrogen bonds between unlike species, so NH3 and H2O are hindered too much. In 5678 of our rev-vdW-DF2 calculations of a fragment or a saddle in a layer of another, made after this rule was chosen, the mean rise was 0.52 eV, and 0.80 eV by this rule, whose mean error was 0.50 eV (77% of the rises' mean size). 40% of those layers were of O, CO, Cl or F, and 75% on pure metals. A full layer can jam, since a step's products need their whole size in it, which can give a false lack of growth. Growth can be very sensitive to those sizes: making one residue 7% smaller cut one cycle's a hundredfold, and giving fragments that differ only in H their own sizes, in place of one, moved some onsets by over 200 K, in several functionals alike. The model also assumes that H crowds only H, that bare metal atoms crowd only each other, that a co-reactant's own O, N, halogen, Si, B, Al or Zn species crowd only each other (but for O beside a halide or oxide precursor), and that all the rest crowd each other. In DFT's layers those groups do crowd each other. The assumption stands in for a real layer's defects and for reactions on top of it, so the groups' amounts can add up to more than a real face holds. One further run has a single group. Where a layer was calculated in two cells, and its lone fragment binds more strongly in the wider one than in the narrower, that gain is left out, as is any smaller repulsion."}, "checks_against_measurements": ["This model missed our pass mark against published processes (70% of each outcome right, and temperatures within 50 K, better than guessing their median and 75% in order). So did an earlier version, whose cases guided its changes. It ran at its own doses, on flat faces, and is fitted to no case, but wasn't built blind to any. Growth counted, self-limited or not, at any temperature that the paper tried, unless one foreign solid stayed favoured. The figures are rev-vdW-DF2's. Its new cases are too few for a pass. Of 6 processes that grew the metal, it grew it in 3, but all of those are just old cases with one more dose. In 6 that grew an oxide or a nitride, it grew no metal, but nothing else either. For 7 precursors, its temperatures of decomposition were a mean 219 K from the published ones (42% of the absolute temperature; +162 K with its sign), or 120 K (23%; +40 K) if their carbon can become graphite, against 85 K for guessing their median. Many of the published ones are only upper bounds, and one is disputed. On the old cases, which are no test of the changes, it grew the metal in 19 of the 24 that did (RPBE in 4, and rev-vdW-DF2 in 2 if every adsorbate crowds every other), and wrongly in 3 of the 11 that didn't. It was off by 78 K (16%; +58 K) in 18 lowest reported temperatures of growth, against 47 K for guessing, and by 267 K (50%; +255 K) in 8 of decomposition, or 126 K (24%; +37 K) with graphite, against 86 K. Temperatures outside 50 to 650 °C count as those ends, and without graphite 9 of the 15 precursors didn't decompose below 650 °C. Most of the processes that grew the metal burn the ligands of Ru, Rh or Ir, and none confirms the model's growth from a chloride, or of a silicide or an aluminide.", "The model also missed our pass mark on published processes for Co, Cu, Ni, Pt, W and four nitrides, with no silicide or aluminide among them. They were listed beforehand, but the model was then changed after runs on closely related cycles, and a few weren't calculated. In rev-vdW-DF2 it grew the metal in 13 of 15 that did (7 if every adsorbate crowds every other, and 4 in RPBE), though two of those were only a Cu precursor's own decomposition. The count stayed at 13 until more of nitrogen's steps were added, which made it 14, but that came after these results had been seen, so the gain is no test. It grew the metal in just 2 of 12 more that had been set aside as poorer tests. It grew a conducting nitride in 2 of 10 that did, and only from 450 °C. Of 28 that gave an oxide, another nitride or nothing, it wrongly grew the conductor in 11 (4 with that crowding), and nothing in 14. With O₂ or O₃ as the only co-reactant, all 12 processes of Co, Cu, Ni and W really gave oxides, but it gave the metal in 7. It was off by a mean 122 K (23% of the absolute temperature; +89 K with its sign) in 11 lowest reported temperatures of growth, most of all on the nitrides, against 79 K for guessing their median. In 11 temperatures of decomposition, many only bounds and none on Cu or Ni, it was off by 264 K (51%; +264 K), or 135 K (26%; +84 K) with graphite, against 66 K. Those figures count as 650 °C the 2 that didn't grow below that, and the 7 that didn't decompose (1 with graphite).", "Against the tabulated enthalpies of 26 whole reactions of 12 precursors (halides, carbonyls and RuO₄), for each molecule of precursor, the mean absolute error was 1.57 eV (47% of the mean size) in rev-vdW-DF2, 1.59 (47%) in r²SCAN+rVV10, 1.94 (57%) in optB88-vdW and 1.76 (52%) in RPBE. Every one was too far uphill in every method, so the methods' spread doesn't show this error. VASP repeated three of them in all but RPBE, and was a further 0.05 to 0.36 eV uphill (2% to 13% of the error). In rev-vdW-DF2, 93 differences between them of over 0.3 eV (5.1 on average) were 15% off, and 95% had the right sign. So rev-vdW-DF2 missed our pass mark (0.5 eV and 15%). For 3 that burn two precursors' ligands, the mean absolute error was 5.53 eV (8.9% of the mean size) in rev-vdW-DF2, 4.46 (7.1%) in r²SCAN+rVV10, 5.67 (9.1%) in optB88-vdW and 4.88 (7.8%) in RPBE. So rev-vdW-DF2 missed our pass mark (the same).", "Against 15 barriers of small molecules on Ru, Rh, Ir and NiAl, derived from measurements (three are those of functionals that match molecular beams, one of them RPBE), the mean absolute error was 0.41 eV (46% of the mean size) in rev-vdW-DF2, 0.50 (55%) in r²SCAN+rVV10, 0.35 (39%) in optB88-vdW and 0.16 (18%) in RPBE. On average rev-vdW-DF2 put the 7 from the gas 0.56 eV (77%) too low, the 5 splittings on the surface 0.29 eV (31%) too low and the 3 recombinations 0.28 eV (22%) too high. In rev-vdW-DF2, 29 differences between them of over 0.2 eV (0.87 on average) were 58% off, and 86% had the right sign. So rev-vdW-DF2 missed our pass mark (0.2 eV and 25%, with differences under 50% off and 85% right in sign). RPBE met it. Trends between faces are barely tested. No measured case had a halogen, a precursor or a large ligand, or was on Mo or a silicide.", "Against 9 binding energies of H, O and small molecules on Ru, Rh and Ir, derived from measurements, the mean absolute error was 0.33 eV (29% of the mean size) in rev-vdW-DF2, 0.49 (43%) in r²SCAN+rVV10, 0.33 (29%) in optB88-vdW and 0.29 (25%) in RPBE. In rev-vdW-DF2, all of them were too strong. RPBE's error is mostly that of NH₃ and two alkanes, which it binds too weakly or not at all. In rev-vdW-DF2, 7 differences between them of over 0.2 eV (0.61 on average) were 25% off, and 100% had the right sign. So rev-vdW-DF2 missed our pass mark (0.2 eV and 25%, with differences under 50% off and 85% right in sign). Trends between faces are barely tested. No measured case had a halogen, a precursor or a large ligand, or was on Mo or a compound."], "this_network": {"fragments": 66, "steps": {"with a saddle": 103, "with no saddle on their lowest proposed path": 1}, "layers": 18}, "how_steps_are_given": "Each functional's list is the reaction energy and the barrier (electronic, in eV), and log10 of the rate constant per second at 200, 300 and 400 °C. All are for the bare face, and count from reactants that lie apart, so crowding changes them. A rate is the constant times each reactant's coverage, and a landing's is for one site at its dose's pressure. The bonds and the prefactor are rev-vdW-DF2's, and the prefactor goes with the electronic barrier at 300 °C. The lists of fastest steps rank only scissions, chosen transfers and desorption, and not additions or most other reverse steps, which may be faster.", "cycle": {"simulation": "rev-vdW-DF2's at 450 °C", "outcome": "self-limited growth", "its last cycle's balance for each Rh atom, to two figures, without traces but with side reactions, which an endless supply of gas can make huge": "Rh(C2H4)2(acac)(g) + 7000 NH3(g) → Rh(s) + 0.41 C2H4(g) + 6.2 HCN(g) + 2 CO(g) + 10000 H2(g) + 3500 N2(g)", "route": "One closed route along that cycle's net flows, for one unit of Rh. Others run beside it, so its net reaction needn't be the balance.", "net": {"reaction": "Rh(C2H4)2(acac)(g) + 7 NH3(g) → Rh(s) + 7 HCN(g) + 2 CO(g) + 29/2 H2(g)", "electronic energy, and free energy at 200, 300 and 400 °C with each gas at 1 bar, in eV": {"rev-vdW-DF2": [17.89, 4.62, 2.56, 0.47], "r²SCAN+rVV10": [20.1, 6.83, 4.77, 2.68], "optB88-vdW": [17.1, 3.84, 1.78, -0.31], "RPBE": [16.57, 3.31, 1.25, -0.85]}, "agreement": "The functionals agree on the sign at 300 °C, where they differ by up to 3.52 eV, or 136% of its mean size.", "by_other_methods": {"about": "Enthalpy at 298 K, partly from measurement. The gases and the solid's free atoms are in each method, in Gaussians, with rev-vdW-DF2's vibrations. The atoms condense by their elements' measured enthalpies of sublimation (CRC Handbook, 2000), and a compound forms from its elements in rev-vdW-DF2. It has no spin–orbit coupling, whose lowering of a heavy atom would put deposition further downhill. No rate or simulation uses it. Against the tabulated enthalpies of 12 reductions of gaseous halides and oxides by H₂, the mean absolute error was 0.46 eV (20% of the mean size) in ωB97M-V, 0.55 (23%) in ωB97M(2) and 0.35 (15%) in CCSD(T). So ωB97M-V missed our pass mark (0.5 eV and 15%). On the 26 reactions by which the slabs' methods were checked, the mean absolute error was 0.72 eV (21% of the mean size) in ωB97M-V, 0.85 (25%) in ωB97M(2) and 0.32 (9.4%) in CCSD(T). On the 3 that burn ligands, the mean absolute error was 1.68 eV (2.7% of the mean size) in ωB97M-V, 1.68 (2.7%) in ωB97M(2) and 0.32 (2.1%) in CCSD(T) (on the 1 that gave a value). No scored case had Rh or Ir.", "enthalpy_at_25_°C_eV": {"CCSD(T)": 13.16, "ωB97M-V": 14.01, "ωB97M(2)": 13.78}}}, "doses": [{"dose": "Rh(C2H4)2(acac)", "sum": "Rh(C2H4)2(acac)(g) → Rh(s) + 2 CO(g) + 15/2 H2(g) + 7 C*", "steps": [{"step": "Rh(C2H4)2(acac)(g) → Rh(C2H4)2(acac)*", "rev-vdW-DF2": [-3.04, 0.0, 3.7, 3.7, 3.6], "r²SCAN+rVV10": [-3.74, 0.0, 3.7, 3.7, 3.6], "optB88-vdW": [-2.97, 0.0, 3.7, 3.7, 3.6], "RPBE": [-0.08, 0.0, -2.0, -2.2, -2.3]}, {"step": "Rh(C2H4)2(acac)* → Rh(C2H4)(acac)* + C2H4*", "note": "Its top is the highest of several saddles.", "rev-vdW-DF2": [-0.91, 0.12, 11.8, 12.0, 12.2], "r²SCAN+rVV10": [-0.93, 0.16, 11.4, 11.7, 11.9], "optB88-vdW": [-0.92, 0.1, 12.0, 12.2, 12.4], "RPBE": [-1.07, 0.14, 11.7, 11.9, 12.1], "bonds_at_the_saddle": "Rh–C 2.13 Å", "log10_prefactor": 13.1}, {"step": "Rh(C2H4)(acac)* → Rh(C2H4)* + acac*", "rev-vdW-DF2": [0.17, 0.47, 8.1, 9.0, 9.6], "r²SCAN+rVV10": [0.22, 0.44, 8.4, 9.2, 9.8], "optB88-vdW": [0.16, 0.46, 8.3, 9.1, 9.7], "RPBE": [-0.02, 0.5, 7.7, 8.7, 9.3], "bonds_at_the_saddle": "Rh–O 2.85 Å", "log10_prefactor": 13.1}, {"step": "acac* → CH3C(O)CHC(CH2)O* + H*", "rev-vdW-DF2": [-0.43, 0.29, 10.1, 10.4, 10.6], "r²SCAN+rVV10": [-0.61, 0.18, 11.2, 11.3, 11.4], "optB88-vdW": [-0.36, 0.39, 9.0, 9.5, 9.8], "RPBE": [-0.03, 0.65, 6.2, 7.2, 7.9], "bonds_at_the_saddle": "C–H 1.43 Å", "log10_prefactor": 12.9}, {"step": "CH3C(O)CHC(CH2)O* → CH2C(O)CHC(CH2)O* + H*", "rev-vdW-DF2": [-0.44, 0.26, 11.3, 11.6, 11.8], "r²SCAN+rVV10": [-0.57, 0.2, 12.0, 12.2, 12.3], "optB88-vdW": [-0.39, 0.34, 10.5, 10.9, 11.2], "RPBE": [-0.29, 0.38, 10.1, 10.6, 10.9], "bonds_at_the_saddle": "C–H 1.41 Å", "log10_prefactor": 13.9}, {"step": "CH2C(O)CHC(CH2)O* → CH2C(O)CHC(CH)O* + H*", "rev-vdW-DF2": [0.24, 0.77, 6.3, 7.6, 8.4], "r²SCAN+rVV10": [0.24, 0.81, 6.0, 7.2, 8.1], "optB88-vdW": [0.32, 0.86, 5.4, 6.8, 7.8], "RPBE": [0.25, 0.78, 6.3, 7.5, 8.4], "bonds_at_the_saddle": "C–H 1.61 Å", "log10_prefactor": 14.3}, {"step": "CH2C(O)CHC(CH)O* → CH2C(O)CHC(C)O* + H*", "rev-vdW-DF2": [-0.04, 0.64, 8.2, 9.2, 9.9], "r²SCAN+rVV10": [-0.04, 0.69, 7.6, 8.7, 9.5], "optB88-vdW": [0.03, 0.71, 7.4, 8.6, 9.4], "RPBE": [-0.2, 0.48, 9.8, 10.6, 11.1], "bonds_at_the_saddle": "C–H 1.42 Å", "log10_prefactor": 14.8}, {"step": "CH2C(O)CHC(C)O* → CH2C(O)CHCO* + C*", "rev-vdW-DF2": [-1.03, 0.89, 4.2, 5.8, 6.9], "r²SCAN+rVV10": [-1.3, 0.89, 4.2, 5.8, 6.9], "optB88-vdW": [-0.93, 0.95, 3.6, 5.3, 6.5], "RPBE": [-0.67, 1.0, 3.0, 4.8, 6.1], "bonds_at_the_saddle": "C–C 1.82 Å", "log10_prefactor": 13.6}, {"step": "CH2C(O)CHCO* → CHC(O)CHCO* + H*", "rev-vdW-DF2": [0.38, 0.96, 4.5, 6.1, 7.2], "r²SCAN+rVV10": [0.39, 1.02, 3.9, 5.6, 6.7], "optB88-vdW": [0.45, 1.05, 3.6, 5.3, 6.5], "RPBE": [0.35, 0.94, 4.8, 6.3, 7.3], "bonds_at_the_saddle": "C–H 1.59 Å", "log10_prefactor": 14.5}, {"step": "CHC(O)CHCO* → CC(O)CHCO* + H*", "rev-vdW-DF2": [0.04, 0.68, 7.7, 8.8, 9.6], "r²SCAN+rVV10": [0.02, 0.72, 7.3, 8.5, 9.3], "optB88-vdW": [0.1, 0.74, 7.0, 8.3, 9.1], "RPBE": [-0.12, 0.53, 9.3, 10.1, 10.7], "bonds_at_the_saddle": "C–H 1.46 Å", "log10_prefactor": 14.8}, {"step": "CC(O)CHCO* → OCCHCO* + C*", "rev-vdW-DF2": [-0.56, 0.8, 5.5, 7.0, 8.0], "r²SCAN+rVV10": [-0.67, 0.82, 5.3, 6.8, 7.9], "optB88-vdW": [-0.52, 0.84, 5.2, 6.7, 7.8], "RPBE": [-0.46, 0.9, 4.5, 6.1, 7.3], "bonds_at_the_saddle": "C–C 2.14 Å", "log10_prefactor": 14.0}, {"step": "OCCHCO* → CHCO* + CO*", "rev-vdW-DF2": [-0.97, 0.23, 11.4, 11.8, 12.1], "r²SCAN+rVV10": [-0.96, 0.31, 10.6, 11.2, 11.5], "optB88-vdW": [-0.96, 0.26, 11.1, 11.6, 11.9], "RPBE": [-1.18, 0.07, 13.0, 13.1, 13.1], "bonds_at_the_saddle": "C–C 1.78 Å", "log10_prefactor": 13.9}, {"step": "Rh(C2H4)* → Rh* + C2H4*", "rev-vdW-DF2": [0.1, 8.7, 9.4, 9.8], "r²SCAN+rVV10": [0.07, 0.32, 9.3, 9.8, 10.2], "optB88-vdW": [0.1, 0.38, 8.6, 9.3, 9.7], "RPBE": [0.33, 0.65, 5.8, 6.9, 7.7], "bonds_at_the_saddle": "Rh–C 3.19 Å", "log10_prefactor": 12.6}, {"step": "C2H4* → CH2CH* + H*", "times": "2", "rev-vdW-DF2": [-0.2, 0.38, 10.0, 10.4, 10.7], "r²SCAN+rVV10": [-0.32, 0.3, 10.9, 11.2, 11.4], "optB88-vdW": [-0.06, 0.52, 8.5, 9.2, 9.7], "RPBE": [0.02, 0.57, 8.0, 8.8, 9.3], "bonds_at_the_saddle": "C–H 1.56 Å", "log10_prefactor": 13.8}, {"step": "CHCO* → CO* + CH*", "rev-vdW-DF2": [-1.21, 0.3, 10.0, 10.5, 10.9], "r²SCAN+rVV10": [-1.34, 0.27, 10.3, 10.7, 11.1], "optB88-vdW": [-1.17, 0.36, 9.4, 10.0, 10.4], "RPBE": [-1.23, 0.3, 10.0, 10.5, 10.8], "bonds_at_the_saddle": "C–C 1.59 Å", "log10_prefactor": 13.1}, {"step": "CH2CH* → C2H2* + H*", "times": "2", "rev-vdW-DF2": [-0.6, 0.1, 12.7, 12.8, 12.9], "r²SCAN+rVV10": [-0.66, 0.09, 12.8, 12.9, 12.9], "optB88-vdW": [-0.59, 0.12, 12.4, 12.6, 12.7], "RPBE": [-0.56, 0.12, 12.5, 12.6, 12.7], "bonds_at_the_saddle": "C–H 1.51 Å", "log10_prefactor": 13.6}, {"step": "C2H2* → CHC* + H*", "times": "2", "rev-vdW-DF2": [0.09, 6.3, 7.5, 8.4], "r²SCAN+rVV10": [-0.01, 0.75, 6.7, 7.9, 8.7], "optB88-vdW": [0.17, 0.86, 5.4, 6.9, 7.9], "RPBE": [0.16, 0.84, 5.7, 7.1, 8.1], "bonds_at_the_saddle": "C–H 1.54 Å", "log10_prefactor": 14.5}, {"step": "CHC* → C2* + H*", "times": "2", "rev-vdW-DF2": [0.84, 1.5, -1.5, 1.1, 2.9], "r²SCAN+rVV10": [0.73, 1.49, -1.4, 1.2, 3.0], "optB88-vdW": [0.82, 1.49, -1.4, 1.1, 3.0], "RPBE": [0.9, 1.55, -2.1, 0.6, 2.5], "bonds_at_the_saddle": "C–H 1.63 Å", "log10_prefactor": 14.3}, {"step": "C2* → 2 C*", "times": "2", "rev-vdW-DF2": [-1.88, 4.3, 5.7, 6.7], "r²SCAN+rVV10": [-2.01, 4.3, 5.7, 6.7], "optB88-vdW": [-1.68, 0.91, 3.0, 4.6, 5.8], "RPBE": [-1.75, 0.85, 3.7, 5.2, 6.3], "bonds_at_the_saddle": "C–C 1.80 Å", "log10_prefactor": 12.7}, {"step": "CO* → CO(g)", "times": "2", "rev-vdW-DF2": [2.12, 2.12, -6.1, -2.3, 0.3], "r²SCAN+rVV10": [2.33, 2.33, -8.4, -4.2, -1.3], "optB88-vdW": [2.06, 2.06, -5.5, -1.8, 0.7], "RPBE": [1.66, 1.66, -1.3, 1.7, 3.7], "log10_prefactor": 16.3}, {"step": "CH* → C* + H*", "rev-vdW-DF2": [-0.2, 0.64, 7.6, 8.6, 9.3], "r²SCAN+rVV10": [-0.31, 0.61, 8.0, 9.0, 9.6], "optB88-vdW": [-0.14, 0.74, 6.7, 7.8, 8.7], "RPBE": [-0.11, 0.73, 6.7, 7.9, 8.7], "bonds_at_the_saddle": "C–H 1.39 Å", "log10_prefactor": 14.3}, {"step": "2 H* → H2*, with no saddle by assumption", "times": "15/2", "note": "Many starts of H2* fell apart as they relaxed on the learned potential PET-MAD, so the simulation lets it split and rejoin with no saddle, beside any path that has one. DFT didn't test that.", "reaction_energy_eV": {"rev-vdW-DF2": 0.99, "r²SCAN+rVV10": 1.2, "optB88-vdW": 0.89, "RPBE": 0.8}}, {"step": "H2* → H2(g)", "times": "15/2", "rev-vdW-DF2": [0.05, 0.05, 11.3, 11.2, 11.2], "r²SCAN+rVV10": [0.08, 0.08, 11.0, 11.0, 11.0], "optB88-vdW": [0.07, 0.07, 11.1, 11.1, 11.1], "RPBE": [-0.05, 0.0, 12.4, 12.1, 11.9], "log10_prefactor": 11.7}, {"step": "Rh* → Rh(s)", "reaction_energy_eV": {"rev-vdW-DF2": -0.83, "r²SCAN+rVV10": -0.84, "optB88-vdW": -0.76, "RPBE": -0.67}}]}, {"dose": "NH3", "sum": "7 NH3(g) + 7 C* → 7 HCN(g) + 7 H2(g)", "steps": [{"step": "NH3(g) → NH3*", "times": "7", "rev-vdW-DF2": [-1.17, 0.0, 5.3, 5.2, 5.2], "r²SCAN+rVV10": [-1.29, 0.0, 5.3, 5.2, 5.2], "optB88-vdW": [-1.16, 0.0, 5.3, 5.2, 5.2], "RPBE": [-0.64, 0.0, 5.3, 5.2, 5.2]}, {"step": "NH3* → NH2* + H*", "times": "7", "rev-vdW-DF2": [-0.17, 0.98, 3.0, 4.5, 5.6], "r²SCAN+rVV10": [-0.27, 0.96, 3.2, 4.7, 5.8], "optB88-vdW": [-0.14, 1.03, 2.4, 4.1, 5.2], "RPBE": [0.01, 1.15, 1.2, 3.0, 4.3], "bonds_at_the_saddle": "N–H 1.43 Å", "log10_prefactor": 13.1}, {"step": "NH2* → NH* + H*", "times": "7", "rev-vdW-DF2": [-0.17, 1.12, 3.4, 5.1, 6.4], "r²SCAN+rVV10": [-0.25, 1.15, 3.1, 4.9, 6.1], "optB88-vdW": [-0.1, 1.18, 2.8, 4.6, 5.9], "RPBE": [-0.01, 1.22, 2.3, 4.2, 5.6], "bonds_at_the_saddle": "N–H 1.56 Å", "log10_prefactor": 15.0}, {"step": "NH* → H* + N*", "times": "7", "rev-vdW-DF2": [0.2, 1.38, 0.4, 2.7, 4.3], "r²SCAN+rVV10": [0.18, 1.46, -0.4, 2.0, 3.8], "optB88-vdW": [0.23, 1.43, -0.1, 2.3, 4.0], "RPBE": [0.2, 1.39, 0.3, 2.6, 4.3], "bonds_at_the_saddle": "N–H 1.49 Å", "log10_prefactor": 14.9}, {"step": "C* + N* → CN*", "times": "7", "rev-vdW-DF2": [0.56, 2.21, -10.8, -6.7, -3.8], "r²SCAN+rVV10": [0.61, 2.33, -12.1, -7.8, -4.7], "optB88-vdW": [0.42, 2.18, -10.5, -6.5, -3.6], "RPBE": [0.42, 2.14, -10.1, -6.1, -3.3], "bonds_at_the_saddle": "C–N 1.87 Å", "log10_prefactor": 12.7}, {"step": "CN* + H* → HCN*", "times": "7", "rev-vdW-DF2": [0.09, 0.72, 5.1, 6.4, 7.4], "r²SCAN+rVV10": [0.23, 4.3, 5.8, 6.9], "optB88-vdW": [0.06, 0.73, 4.9, 6.3, 7.3], "RPBE": [0.06, 0.72, 5.1, 6.4, 7.4], "bonds_at_the_saddle": "C–H 1.50 Å", "log10_prefactor": 12.7}, {"step": "HCN* → HCN(g)", "times": "7", "rev-vdW-DF2": [2.2, 2.2, -6.0, -2.0, 0.8], "r²SCAN+rVV10": [2.47, 2.47, -8.9, -4.4, -1.2], "optB88-vdW": [2.07, 2.07, -4.7, -0.9, 1.7], "RPBE": [1.39, 1.39, 2.6, 5.1, 6.8], "log10_prefactor": 17.3}, {"step": "2 H* → H2*, with no saddle by assumption", "times": "7", "values": "as above"}, {"step": "H2* → H2(g)", "times": "7", "values": "as above"}]}]}, "competing_reactions": {"fastest_steps_of_each_reactant_and_ligand": {"Rh(C2H4)2(acac)*": [{"step": "Rh(C2H4)2(acac)* → Rh(C2H4)(acac)* + C2H4*", "values": "as above"}, {"step": "Rh(C2H4)2(acac)* → Rh(CH3C(O)CHC(CH2)O)(C2H4)2* + H*", "rev-vdW-DF2": [-0.5, 0.56, 8.1, 8.9, 9.5], "r²SCAN+rVV10": [-0.6, 0.5, 8.8, 9.4, 9.9], "optB88-vdW": [-0.47, 0.63, 7.3, 8.3, 8.9], "RPBE": [-0.35, 0.7, 6.7, 7.7, 8.5], "bonds_at_the_saddle": "C–H 1.49 Å", "log10_prefactor": 13.8}, {"step": "Rh(C2H4)2(acac)* → Rh(C2H4)2* + acac*", "note": "Its top is the highest of several saddles.", "rev-vdW-DF2": [-0.73, 5.9, 7.3, 8.3], "r²SCAN+rVV10": [-0.75, 0.91, 4.6, 6.3, 7.4], "optB88-vdW": [-0.7, 0.76, 6.3, 7.6, 8.6], "RPBE": [-0.92, 0.54, 8.6, 9.5, 10.2], "bonds_at_the_saddle": "Rh–O 3.25 Å", "log10_prefactor": 14.3}, {"step": "Rh(C2H4)2(acac)* → Rh(C2H4)2(acac)(g)", "rev-vdW-DF2": [3.04, 3.04, -12.9, -7.2, -3.1], "r²SCAN+rVV10": [3.74, 3.74, -20.3, -13.3, -8.4], "optB88-vdW": [2.97, 2.97, -12.1, -6.5, -2.6], "RPBE": [0.08, 0.08, 13.0, 13.1, 13.1], "log10_prefactor": 19.6}], "NH3*": [{"step": "NH3* + O* → NH2* + OH*", "rev-vdW-DF2": [-0.2, 0.51, 6.6, 7.4, 7.9], "r²SCAN+rVV10": [-0.25, 0.55, 6.3, 7.1, 7.7], "optB88-vdW": [-0.2, 0.51, 6.7, 7.4, 7.9], "RPBE": [-0.16, 0.5, 6.7, 7.5, 8.0], "bonds_at_the_saddle": "N–H 1.54 Å, H–O 1.07 Å", "log10_prefactor": 11.9}, {"step": "NH3* → NH3(g)", "rev-vdW-DF2": [1.17, 1.17, 3.5, 5.5, 6.8], "r²SCAN+rVV10": [1.29, 1.29, 2.2, 4.3, 5.8], "optB88-vdW": [1.16, 1.16, 3.6, 5.5, 6.8], "RPBE": [0.64, 0.64, 9.1, 10.1, 10.7], "log10_prefactor": 15.7}, {"step": "acac* + NH3* → Hacac* + NH2*", "rev-vdW-DF2": [-0.2, 0.72, 4.0, 5.2, 6.1], "r²SCAN+rVV10": [-0.24, 0.73, 4.0, 5.2, 6.1], "optB88-vdW": [-0.16, 0.74, 3.9, 5.1, 6.0], "RPBE": [0.02, 0.89, 2.3, 3.8, 4.9], "bonds_at_the_saddle": "N–H 1.74 Å, O–H 1.03 Å", "log10_prefactor": 11.6}, {"step": "NH3* → NH2* + H*", "values": "as above"}], "C2H4*": [{"step": "C2H4* → CH2CH* + H*", "values": "as above"}, {"step": "C2H4* → C2H4(g)", "rev-vdW-DF2": [1.43, 1.43, 1.3, 3.9, 5.6], "r²SCAN+rVV10": [1.67, 1.67, -1.2, 1.8, 3.9], "optB88-vdW": [1.4, 1.4, 1.7, 4.2, 5.9], "RPBE": [0.66, 0.66, 9.5, 10.6, 11.4], "log10_prefactor": 16.5}, {"step": "C2H4* → 2 CH2*", "rev-vdW-DF2": [0.19, 1.16, 1.0, 3.0, 4.4], "r²SCAN+rVV10": [-0.02, 1.15, 1.1, 3.1, 4.5], "optB88-vdW": [0.45, 1.23, 0.2, 2.4, 3.9], "RPBE": [0.47, 1.29, -0.3, 1.9, 3.5], "bonds_at_the_saddle": "C–C 2.04 Å", "log10_prefactor": 13.2}], "acac*": [{"step": "acac* → CH3C(O)CHC(CH2)O* + H*", "values": "as above"}, {"step": "acac* + NH3* → Hacac* + NH2*", "values": "as above"}]}, "the_precursor_alone": {"about": "One dose and purge of the precursor on the clean face at 400 °C, in rev-vdW-DF2's simulation.", "gases_given_off_less_taken_up_per_nm2": {"H2(g)": 9.6, "CO(g)": 2.9, "Rh(C2H4)2(acac)(g)": -1.4, "C2H4(g)": 0.54}, "left_on_each_nm2": {"C*": 8.9}, "one_of_its_routes": "Rh(C2H4)2(acac)(g) → Rh(s) + 2 C2H4(g) + 2 CO(g) + 7/2 H2(g) + 3 C*", "steps": [{"step": "Rh(C2H4)2(acac)(g) → Rh(C2H4)2(acac)*", "values": "as above"}, {"step": "Rh(C2H4)2(acac)* → Rh(C2H4)(acac)* + C2H4*", "values": "as above"}, {"step": "Rh(C2H4)(acac)* → Rh(C2H4)* + acac*", "values": "as above"}, {"step": "acac* → CH3C(O)CHC(CH2)O* + H*", "values": "as above"}, {"step": "CH3C(O)CHC(CH2)O* → CH2C(O)CHC(CH2)O* + H*", "values": "as above"}, {"step": "CH2C(O)CHC(CH2)O* → CH2C(O)CHC(CH)O* + H*", "values": "as above"}, {"step": "CH2C(O)CHC(CH)O* → CH2C(O)CHC(C)O* + H*", "values": "as above"}, {"step": "CH2C(O)CHC(C)O* → CH2C(O)CHCO* + C*", "values": "as above"}, {"step": "CH2C(O)CHCO* → CHC(O)CHCO* + H*", "values": "as above"}, {"step": "CHC(O)CHCO* → CC(O)CHCO* + H*", "values": "as above"}, {"step": "CC(O)CHCO* → OCCHCO* + C*", "values": "as above"}, {"step": "OCCHCO* → CHCO* + CO*", "values": "as above"}, {"step": "Rh(C2H4)* → Rh* + C2H4*", "values": "as above"}, {"step": "CHCO* → CO* + CH*", "values": "as above"}, {"step": "C2H4* → C2H4(g)", "times": "2", "values": "as above"}, {"step": "CO* → CO(g)", "times": "2", "values": "as above"}, {"step": "CH* → C* + H*", "values": "as above"}, {"step": "2 H* → H2*, with no saddle by assumption", "times": "7/2", "values": "as above"}, {"step": "H2* → H2(g)", "times": "7/2", "values": "as above"}, {"step": "Rh* → Rh(s)", "values": "as above"}]}, "by_thermodynamics": {"about": "Each reactant's most favourable overall reaction by itself or with the film, whatever its rate, among the calculated solids and this network's gases, by rev-vdW-DF2's free energy at 300 °C.", "Rh(C2H4)2(acac)": {"reaction": "Rh(C2H4)2(acac)(g) → Rh(s) + 17/4 C(s) + CO2(g) + 15/4 CH4(g)", "electronic energy, and free energy at 200, 300 and 400 °C with each gas at 1 bar, in eV": {"rev-vdW-DF2": [-3.92, -6.36, -6.82, -7.26], "r²SCAN+rVV10": [-3.89, -6.33, -6.79, -7.23], "optB88-vdW": [-3.87, -6.32, -6.78, -7.22], "RPBE": [-3.81, -6.25, -6.71, -7.15]}, "agreement": "The functionals agree on the sign at 300 °C, where they differ by up to 0.11 eV, or 2% of its mean size."}, "NH3": {"reaction": "NH3(g) → 3/2 H2(g) + 1/2 N2(g)", "electronic energy, and free energy at 200, 300 and 400 °C with each gas at 1 bar, in eV": {"rev-vdW-DF2": [0.84, -0.01, -0.12, -0.24], "r²SCAN+rVV10": [0.99, 0.14, 0.03, -0.09], "optB88-vdW": [0.77, -0.08, -0.19, -0.31], "RPBE": [0.8, -0.05, -0.16, -0.28]}, "agreement": "The functionals disagree on the sign at 300 °C, where they differ by up to 0.22 eV, or 176% of its mean size."}}, "decomposition_in_the_gas": {"method": "Single points in Gaussian bases in our DFT code, on PBE0-D3(BJ) structures, for the single steps that a search with the learned potential OrbMol-v2 found likeliest. Saddles have transition-state theory's rates, and bonds that break without one a ceiling, from rejoining at every collision. The rates are for 10 Pa of the vapour in 100 Pa of N2, and are forward ones alone, so less is lost where the products rejoin. Surfaces, chains and routes of several steps aren't counted, and can be far faster. Against 5 measured rates of silanes' and aluminium alkyls' eliminations at high pressure, the rates were off by a mean factor of 18.1 in ωB97M-V, 19.8 in PBE0-D3(BJ) and 86.0 in r²SCAN-D4. As free-energy barriers, in ωB97M-V, 8 differences between them of over 0.2 eV (0.68 on average) were 29% off, and 100% had the right sign. So ωB97M-V missed our pass mark (tenfold, with differences under 50% off and 85% right in sign). No transition metal's rate was checked, nor the slowing at low pressure. These rates aren't in the simulation.", "Rh(C2H4)2(acac)": {"fastest_at_400_°C": "Rh(C2H4)2(acac) → Rh(C2H4)(acac) + C2H4", "log10 of a ceiling on the calculated channels' forward rate per second at 200, 300 and 400 °C": {"ωB97M-V": [1.4, 4.4, 6.1], "PBE0-D3(BJ)": [0.0, 3.3, 5.5], "r²SCAN-D4": [-1.6, 2.0, 4.5], "ωB97M(2)": [-1.4, 2.2, 4.6], "CCSD(T)": [-1.0, 2.5, 4.9]}}, "NH3": {"fastest_at_400_°C": "NH3 → NH2 + H", "log10 of a ceiling on the calculated channels' forward rate per second at 200, 300 and 400 °C": {"ωB97M-V": [-38.2, -29.6, -23.6], "PBE0-D3(BJ)": [-36.8, -28.6, -22.7], "r²SCAN-D4": [-36.3, -28.1, -22.3], "ωB97M(2)": [-38.4, -29.8, -23.8], "CCSD(T)": [-37.9, -29.4, -23.5]}}}}, "simulated_growth": {"about": "Simulated every 25 °C. Growth is the metal's atoms a nm² in the last cycle, and counts from 0.15. It's unlimited, as in chemical vapour deposition, if it's over 30 or if a dose of the precursor by itself still deposits over a quarter as much after 200 to 1,900 s of it, on the shared steps, which lack any traps or routes that this cycle's add. That deposit may then still be changing, by tenfold or more. What one reactant deposits otherwise is named at about that share, and etching is a net loss of the metal. Such rates assume an endless supply of gas. Self-limited growth needn't be saturated, since the cycle may clear the residues that stop a reactant by itself. A window is where growth is self-limited, the metal's share of the deposit is within 9 at.% of the film's, the precursor doesn't go on depositing with its residues, and no foreign solid is named. One is named only if it's favoured at the end of every dose (in unlimited growth, of the precursor's), among the elements and the incomplete set of compounds, nearly all binary, that were calculated. The face also has to hold over one atom a nm² of each of its foreign elements, even if only in whole ligands, so a solid may be favoured within a window too. Of several, the one that gains most for each of its atoms is named, though another may be more stable. Where the cycles swing, and no solid passes that test in all of them, one that passes it in over half of them is named. All four functionals put every checked deposition from a halide, a carbonyl or RuO4 too far uphill, by about half of its enthalpy's mean size, so a lack of growth, or etching, may be false even where they agree.", "doubt": "The precursor's carbon has no sink in the model's main runs, so any that stays shuts the face, and limits the growth by assumption. A lack of deposition by the precursor alone, or a window's upper end, is therefore no sign that it's stable. In the other limit, if its carbon can also become graphite with no barrier, which may be too easy, the precursor alone first goes on depositing at 175 °C in rev-vdW-DF2. Only bare C atoms and chains become graphite, so any other fragments can jam the face, and delay that by over 100 K. Near or below the simulated amounts of N*, DFT's layers rebuild the face or react, so their saturation is unsure, and a real face may go on reacting.", "rev-vdW-DF2": {"outcomes": {"50 to 375 °C": "no growth of Rh, with solid C favoured", "400 to 425 °C": "no growth of Rh", "450 to 650 °C": "self-limited growth"}, "°C": [100, 150, 200, 250, 300, 350, 400], "Rh in a cycle": [0, 0, 0, 0, 0, 0.011, 0.038], "Rh from the precursor alone, with no sink for its carbon": [0, 0, 0, 0, 0, 0, 0], "Rh from the precursor alone, if its residues can form solids, and its carbon graphite, with no barrier": [0.0074, 0.067, 3.6, 60, 470, 2500, 12000], "C left in broken ligands by its first dose": [15, 15, 12, 10, 9.5, 9.2, 8.9], "at_400_°C_where_the_cycles_give_no_growth": {"left_on_each_nm2": {"C*": 6.8, "N*": 3.6}, "most_limiting_step": "C* + N* → CN*, in the dose and purge of NH3. Its barrier on the bare face is 2.21 eV. Made ten times faster both ways, it raises the growth a few cycles later from 0.038 to 0.18, the most of 32 tried that pile up no residue. Over the last 20 of 200 more cycles the mean growth is 0.18 with that haste, and 0.038 without."}}, "r²SCAN+rVV10": {"outcomes": {"50 to 400 °C": "no growth of Rh, with solid C favoured", "425 to 450 °C": "no growth of Rh", "475 to 650 °C": "self-limited growth"}, "°C": [100, 150, 200, 250, 300, 350, 400], "Rh in a cycle": [0, 0, 0, 0, 0, 0, 0.025], "Rh from the precursor alone, with no sink for its carbon": [0, 0, 0, 0, 0, 0, 0], "Rh from the precursor alone, if its residues can form solids, and its carbon graphite, with no barrier": [0, 0.011, 0.34, 6.9, 88, 840, 4500], "C left in broken ligands by its first dose": [15, 15, 15, 12, 10, 9.4, 9.0], "at_400_°C_where_the_cycles_give_no_growth": {"left_on_each_nm2": {"C*": 6.9, "N*": 6.2}, "most_limiting_step": "C* + N* → CN*, in the dose and purge of NH3. Its barrier on the bare face is 2.33 eV. Made ten times faster both ways, it raises the growth a few cycles later from 0.025 to 0.066, the most of 34 tried that pile up no residue. Over the last 20 of 200 more cycles the mean growth is 0.066 with that haste, and 0.025 without."}}, "optB88-vdW": {"outcomes": {"50 to 425 °C": "no growth of Rh, with solid C favoured", "450 to 475 °C": "self-limited growth, with solid C favoured", "500 to 650 °C": "self-limited growth"}, "°C": [100, 150, 200, 250, 300, 350, 400], "Rh in a cycle": [0, 0, 0, 0, 0, 0, 0.06], "Rh from the precursor alone, with no sink for its carbon": [0, 0, 0, 0, 0, 0, 0], "Rh from the precursor alone, if its residues can form solids, and its carbon graphite, with no barrier": [0.0072, 0.27, 6.8, 160, 1400, 8300, 35000], "C left in broken ligands by its first dose": [15, 15, 12, 11, 10, 9.4, 9.0], "at_400_°C_where_the_cycles_give_no_growth": {"left_on_each_nm2": {"C*": 6.8, "N*": 2.0}, "most_limiting_step": "C* + N* → CN*, in the dose and purge of NH3. Its barrier on the bare face is 2.18 eV. Made ten times faster both ways, it raises the growth a few cycles later from 0.06 to 0.3, the most of 31 tried that pile up no residue. Over the last 20 of 200 more cycles the mean growth is 0.3 with that haste, and 0.06 without."}}, "RPBE": {"outcomes": {"50 to 650 °C": "no growth of Rh"}, "°C": [100, 150, 200, 250, 300, 350, 400], "Rh in a cycle": [0, 0, 0, 0, 0, 0, 0], "Rh from the precursor alone, with no sink for its carbon": [0, 0, 0, 0, 0, 0, 0], "Rh from the precursor alone, if its residues can form solids, and its carbon graphite, with no barrier": [0, 0, 0, 0, 0, 0, 0], "C left in broken ligands by its first dose": [0.1, 0.082, 0.064, 0.041, 0.039, 0.039, 0.039], "at_400_°C_where_the_cycles_give_no_growth": {"left_on_each_nm2": {"C*": 1.6, "N*": 0.85}, "most_limiting_step": "The face is still slowly filling with C, of which the doses remove less than they bring."}}, "rev-vdW-DF2, if every adsorbate crowds every other": {"50 to 500 °C": "no growth of Rh, with solid C favoured", "525 °C": "self-limited growth, with solid C favoured", "550 to 650 °C": "self-limited growth"}}, "one_simulated_cycle": {"about": "Cycle 10 of rev-vdW-DF2's simulation at 450 °C, on each nm². Only the largest amounts are given.", "doses": [{"dose": "Rh(C2H4)2(acac)", "gases_given_off_less_taken_up": {"H2(g)": 1.7, "CO(g)": 0.5, "N2(g)": 0.34, "Rh(C2H4)2(acac)(g)": -0.25, "C2H4(g)": 0.1}, "left_after_its_purge": {"C*": 7.3, "N*": 0.67}}, {"dose": "NH3", "gases_given_off_less_taken_up": {"H2(g)": 2600, "NH3(g)": -1700, "N2(g)": 870, "HCN(g)": 1.5}, "left_after_its_purge": {"C*": 5.7, "N*": 1.4}}]}, "simulated_window_up_to_400_°C": {"rev-vdW-DF2": "none", "r²SCAN+rVV10": "none", "optB88-vdW": "none", "RPBE": "none", "agreement": "No functional has one.", "rev-vdW-DF2, if every adsorbate crowds every other": "none", "solids_within_a_cycle": "At 450 °C rev-vdW-DF2 favours solid C after Rh(C2H4)2(acac), by 0.64 eV an atom. The model keeps such atoms on top, for another dose to remove, so a real film may be less pure, or that solid."}}